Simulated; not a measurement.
{"formula": "CaBiVO5", "space_group": "Pbca", "property": "orbital make-up of the electronic states", "method": {"name": "r²SCAN, with Löwdin's projections of the states", "program": "our DFT code", "known_error": "In our tests on 61 crystals, our DFT code and VASP agreed within 0.05 eV on a centre and 1 point on a share nine times in ten, but another choice of orbitals often changes a share by 10 to 60% of itself, and typically moves a centre by 0.1 eV, or by 0.3 for an early metal's d and 0.7 for a metal's p."}, "notes": ["Our DFT code projects the states on free atoms' orbitals, made orthogonal by Löwdin's method, and our own script averages over energy, so counts and shares are approximate.", "A shell's centre is the mean energy of the middle 80% of its filled states, over all its element's atoms, and its marks are the means around their 10% and 90% points. Its count includes its share of the bonds, so a formally empty shell has one too.", "What a shell has below the lowest energy that is counted, as in the 2s bands of N, O and F, is left out, so its count can be short.", "Energies are from the valence-band top, and states are counted down to −12 eV, or −17 for Bi 6s. A shell may have gaps between its marks, so its centre is a mean and needn't be a level. Weight in a distant band can pull a mark far out, and the centre too.", "The shares of the highest filled and the lowest empty state are means over any states that are degenerate with them. Those within 0.3 eV can differ, since a flatter band nearby can outweigh that state.", "The rest of the states lies in shells that aren't named, such as most elements' outer s, or in no orbital, as between the atoms. Most metals' empty p shells aren't projected on, so their neighbours' counts and shares take in part of that weight.", "The empty d shell of Ca is projected on for the shares, and not for the counts.", "The d shell of Ca is wide enough to take in part of the neighbours' states, so its weight in the filled states can be too high.", "These states are calculated without spin–orbit coupling, which would split Bi 6p.", "The remaining notes are on the crystal's structure and ground state.", "With spin–orbit coupling a gap in r²SCAN is usually too narrow, so it needn't be nearer the real one than the gap without."], "caution": "The crystal's structure or ground state is in some doubt; see the notes after the results.", "structure": {"cell": {"a": 5.442, "b": 15.605, "c": 11.184}, "sites": [["Ca", "8c", 0.0059, 0.0527, 0.1408], ["Bi", "8c", 0.044, 0.7326, 0.1526], ["V", "8c", 0.0125, 0.0979, 0.5964], ["O", "8c", 0.0544, 0.1944, 0.6737], ["O", "8c", 0.1246, 0.5237, 0.8172], ["O", "8c", 0.1707, 0.623, 0.0254], ["O", "8c", 0.2057, 0.5669, 0.5476], ["O", "8c", 0.2445, 0.1555, 0.2682]], "relaxed_in": "r²SCAN", "starting_structure": "a measured one from the Crystallography Open Database"}, "values": {"filled_shells": {"Bi 6s": {"electrons_per_atom": 1.7, "centre_eV": -7.59, "lower_mark_eV": -9.3, "upper_mark_eV": -0.7}, "Bi 6p": {"electrons_per_atom": 1.4, "centre_eV": -3.02, "lower_mark_eV": -4.3, "upper_mark_eV": -0.6}, "V 3d": {"electrons_per_atom": 2.9, "centre_eV": -3.02, "lower_mark_eV": -4.0, "upper_mark_eV": -1.8}, "O 2p": {"electrons_per_atom": 5.0, "centre_eV": -1.97, "lower_mark_eV": -3.8, "upper_mark_eV": -0.5}}, "shares_within_0.3_eV_of_the_valence_band_top_percent": {"O 2p": 80, "Bi 6s": 8, "Bi 6p": 7, "V 3d": 2, "Ca 3d": 1, "the rest": 2}, "shares_within_0.3_eV_of_the_conduction_band_bottom_percent": {"V 3d": 64, "O 2p": 21, "Bi 6p": 9, "Ca 3d": 2, "the rest": 4}, "shares_of_the_highest_filled_state_percent": {"O 2p": 79, "Bi 6s": 9, "Bi 6p": 7, "V 3d": 2, "Ca 3d": 1, "the rest": 2}, "shares_of_the_lowest_empty_state_percent": {"V 3d": 64, "O 2p": 18, "Bi 6p": 13, "Ca 3d": 2, "the rest": 3}}, "ground_state": {"method": "r²SCAN", "program": "our DFT code", "energy_above_hull_meV_per_atom": 0, "magnetic_order": "none"}, "notes_on_the_results": {"notes": ["The remaining notes are on the crystal's structure and ground state.", "Learned potentials relaxed some other structures of this formula and put them higher, and DFT didn't calculate them, so one may still be lower.", "The ground state's band edges weren't searched for again with spin–orbit coupling, so its gap with that may be too wide.", "Without spin–orbit coupling, a wide gap in r²SCAN of an oxide of Bi is typically within about 10% of the measured edge of absorption."]}, "run_times": {"this_property": ["Our DFT code, r²SCAN single point with density of states, 2 runs (64 atoms, 45 k-points, 200-point k-mesh for the density of states): 4.0 to 4.3 min each on 16 vCPUs (AMD EPYC).", "Of these, the runs added for the analysis of the shells (methods run: r²SCAN) used 69 vCPU-minutes.", "Of these, the runs added for the analysis of the band edges (methods run: r²SCAN) used 65 vCPU-minutes.", "A calculation may also rest on runs that weren't added for it."]}}